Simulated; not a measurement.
{"material": "perovskite CdZrO₃, stress-free", "wanted": "its permittivity, soft modes and gap, as a capacitor's dielectric", "series": ["perovskite AZrO₃, stress-free: A changes", "perovskite CdMO₃, stress-free: M changes"], "method": "Plane-wave PAW DFT in VASP 6.6.1 (a patched build, r10 and r13), at 0 K and without spin, in a neutral periodic cell, Cd₄Zr₄O₁₂. It has a cutoff of 600 eV, mostly the GW potentials, a correction for Pulay stress, and 16 k-points, moved a quarter of a step off Γ. The learned potential PET-MAD searched for distortions from 34 shaken starts, and PBEsol relaxed its lowest minimum. Each functional relaxed the atoms and the lattice itself, and went on downhill wherever a vibration at Γ was unstable, alone or with a strain, whose stiffness was taken from the learned potential. So only distortions with this cell's period were tried. PBEsol then relaxed the cell again from the lowest minimum of a further search, three times as long as the first and from another seed. None ended in another form of this phase that was clearly lower. PBEsol had put another form of the perovskite cell, with 2.8% less volume, within 18 meV per formula unit of its own, so r²SCAN+rVV10 and the LDA then relaxed it too. Since the functionals then had different forms of the perovskite cell, r²SCAN+rVV10, PBEsol and the LDA each relaxed another functional's form too. That gave no minimum of this phase over 0.5 meV per formula unit below the one that each functional already had, which may be such a form itself. Each functional's values are for the lowest minimum of this phase that it reached, to within 0.5 meV per formula unit, and any force constants that it takes from PBEsol are for PBEsol's own relaxation of that form or of its start. Force constants are by central differences: along all 57 directions in PBEsol, and along the soft and polar ones (11 in r²SCAN+rVV10 and 9 in the LDA) in the others, with PBEsol's between the rest. Optical permittivities and Born charges are by perturbation theory, which VASP doesn't have for meta-GGAs. So each permittivity that is labelled r²SCAN+rVV10 has that functional's structure and forces, but PBEsol's optical part and Born charges on that structure. For fields of 1 MV/cm, the atoms are relaxed at fixed strain under the field's forces on their zero-field Born charges, with the symmetry that the field leaves. Gaps are on a finer mesh through Γ. A hybrid's is for the r²SCAN+rVV10 structure, as PBEsol's gap there plus the hybrid's change from it on a coarse mesh. The dielectric-dependent hybrid is PBE0 with its share of exact exchange set to 1 over PBEsol's mean optical permittivity there. In the LDA the force constants and the relaxations in a field have a real-space grid twice as fine as the structure's, since the force on Zr is sensitive to it.", "definitions": "Permittivities are relative and at fixed strain, for one domain with classical ions at 0 K, and have no part from moving walls, hopping defects or carriers. a, b and c are the conventional axes of the ideal perovskite structure, as this cell deforms them. Where it shears them, values along a, b and c are along the three perpendicular directions that lie nearest to them. A mean is a third of the trace. A numerical range is for every force constant being 0.1 eV/Å² stiffer or softer, and a permittivity is given as over a value where a direction that carries a dipole is too flat to resolve. The permittivity between two fields is the change in electric displacement over the change in field, each applied to the relaxed cell. An axis's soft mode is the lowest transverse vibration that gives at least a tenth of the ions' permittivity along it, or else the one that gives most. Where several give about a tenth, a slight change in the forces can change which that is. A negative frequency is an imaginary one. A polar distortion is one that allows a polarisation which the ions on their ideal sites wouldn't, and may be only a dopant's off-centring. Shifts are from the nearest ideal sites, less the anions' mean shift. Their polarisation has no part from the electrons, and includes that of the atoms that move around a dopant or vacancy, which isn't ferroelectricity. Space groups hold within 0.012 Å, and coordinations are Hoppe's effective ones. A cell's framework is the bonds of the cations on Zr's sites, up to 1.3 times each one's mean length. The cell counts as its phase while it keeps most of the ideal framework's bonds, gains few others, and keeps roughly its shape, so it may be tilted, distorted, or rebuilt around a dopant.", "known_errors": ["Against measurements, where the first method is judged by marks that were set beforehand. In these checks alone, a cell with any polar distortion counts as having a 1/ε of 0, since none of the measured crystals is ferroelectric.", "1/ε of zirconates, hafnates, scandates and like perovskites at room temperature, in r²SCAN+rVV10, PBEsol and the LDA: 22 values are off by a mean 10%, 13% and 11%, or with signs −2.5%, −8% and −2.3% (mark 20%). That passes.", "1/ε between undoped oxides or their axes, in r²SCAN+rVV10, PBEsol and the LDA: 20 changes are off by 23%, 24% and 26% of their mean size (mark 50%); the sign is right in 20, 20 and 20 of 20 (mark 80%). That passes. Scored again afterwards, with each polar cell's own permittivity: 20 changes are off by 24%, 26% and 26% of their mean size; the sign is right in 20, 19 and 20 of 20.", "The permittivity in a field has no check against measurements for such oxides.", "Undoped oxides' soft modes at room temperature, in r²SCAN+rVV10, PBEsol and the LDA: 11 values are off by a mean 17%, 27% and 15%, or with signs −14%, −27% and −9% (mark 15%). That misses.", "Undoped oxides' lattice constants at room temperature, in r²SCAN+rVV10, PBEsol and the LDA: 12 values are off by a mean 0.2%, 0.3% and 1.2%, or with signs −0.2%, −0.3% and −1.2% (mark 0.5%). That passes.", "Undoped oxides' optical permittivity, which for the first method is PBEsol's on its structure, in r²SCAN+rVV10, PBEsol and the LDA: 7 values are off by a mean 15%, 16% and 15%, or with signs 15%, 16% and 15% (mark 10%). That misses.", "Undoped oxides' gaps, mostly optical ones, in HSE06, the dielectric-dependent hybrid, r²SCAN+rVV10, PBEsol and the LDA: 18 values are off by a mean 8%, 6%, 29%, 42% and 40%, or with signs −2.6%, 3.0%, −29%, −42% and −40% (mark 10%); 11 changes are off by 38%, 20%, 38%, 48% and 43% of their mean size (mark 50%); the sign is right in 10, 11, 10, 9 and 10 of 11 (mark 80%). That passes.", "A ferroelectric cell's permittivity is that of one frozen domain. So a dopant or strain that makes it more polar can lower it here, and yet raise it at room temperature, by bringing the Curie point nearer. No such permittivity has a check against measurements.", "A finer k-mesh moved a soft mode's force constant by up to 0.1 eV/Å² in rutile, anatase and SrTiO₃, which is about 3% of a permittivity of 100, and 30% of one of 1,000. Equivalent axes can differ by as much. Four cases were repeated whole on finer meshes, which moved their gaps by under 1%.", "In the first 63 repeats in Quantum ESPRESSO, with other potentials, PBEsol's 1/ε differed by a median 3%. Soft crystals differed more: KTaO₃'s permittivity was about 330 here and 2,500 there, and BaO's 109 and 75.", "The learned potential slightly favours polar forms. Of the first 135 cells that were searched again from another seed, two ended lower, by 1 and 4 meV per formula unit. "], "doubts": ["Some of these results are doubtful; see the notes after them."], "principal_static_permittivities": {"PBEsol": [25.9, 25.9, 34.1], "LDA": [23.7, 23.7, 30.5]}, "optical_permittivity_along_a_b_c": {"PBEsol": [5.23, 5.23, 5.23], "LDA": [5.19, 5.19, 5.19]}, "along each form's most polarisable axis (c in r²SCAN+rVV10; c in PBEsol and the LDA, by PBEsol's values)": {"static_permittivity's_numerical_range": {"PBEsol": [28.1, 29.2], "LDA": [25.5, 26.4]}, "permittivity_between_fields_of_±1_MV_per_cm": {"PBEsol": 28.6, "LDA": 26.0}, "polarisation_gained_in_each_field_uC_per_cm2": {"PBEsol": [2.4, 2.5], "LDA": [2.17, 2.27]}, "energy_stored_in_each_field_J_per_cm3": {"PBEsol": [1.2, 1.26], "LDA": [1.09, 1.14]}}, "soft_mode_along_a_b_c_per_cm": {"PBEsol": [185, 185, 185], "LDA": [191, 191, 191]}, "its_share_of_the_ions'_permittivity": {"PBEsol": [0.15, 0.15, 0.15], "LDA": [0.16, 0.16, 0.16]}, "the_cell's_lowest_and_highest_optical_vibration_per_cm": {"PBEsol": [64, 738]}, "gap_eV": {"PBEsol": 2.61, "LDA": 2.74, "HSE06": 4.23, "dielectric-dependent hybrid": 4.33}, "dielectric-dependent_hybrid's_share_of_exact_exchange": 0.182, "space_group": {"r²SCAN+rVV10": "Pna2_1, with a polar distortion", "PBEsol": "R3c, with a polar distortion", "LDA": "R3c, with a polar distortion"}, "a_b_c_A": {"PBEsol": [4.008, 4.008, 4.008], "LDA": [3.974, 3.974, 3.974]}, "angles_deg": {"PBEsol": [92.6, 92.6, 87.4], "LDA": [92.6, 92.6, 87.4]}, "volume_per_formula_unit_A3": {"PBEsol": 64.2, "LDA": 62.6}, "polarisation_of_the_ions'_shifts_by_formal_charges_uC_per_cm2": {"PBEsol": 45.2, "LDA": 47.1}, "notes_on_the_results": {"doubts": ["The perovskite cell ends in another form in r²SCAN+rVV10 than in PBEsol and the LDA, so their values are for different structures, in which some distances differ by about 0.6 Å or more, even at one volume.", "In r²SCAN+rVV10 a vibration that carries a dipole is so soft that the static permittivity along each form's most polarisable axis (c in r²SCAN+rVV10; c in PBEsol and the LDA, by PBEsol's values) is uncertain by more than 20%.", "The functionals differ more than twofold on the static permittivity along each form's most polarisable axis (c in r²SCAN+rVV10; c in PBEsol and the LDA, by PBEsol's values).", "The functionals differ more than twofold on the polarisation of its ions' shifts, so their static permittivities are for different states.", "In r²SCAN+rVV10 a field of 1 MV/cm seems to switch the cell to another polarisation or form, which may even lie slightly lower, so the permittivity between the fields includes that jump, and may not be reversible.", "In r²SCAN+rVV10 the cell is polar, so its permittivity may be a frozen ferroelectric's, and far from that at room temperature."]}, "run_times": ["a search with the learned potential PET-MAD, 5 runs (10 to 20 atoms): 40 to 183 s each on 16 vCPUs (AMD EPYC, Intel Xeon).", "PBEsol relaxation in VASP, 15 runs (10 to 20 atoms): 47 to 376 s each on 16 vCPUs (AMD EPYC, Intel Xeon).", "PBEsol forces on displaced atoms in VASP, 6 runs (20 atoms): 722 to 1,459 s each on 16 vCPUs (AMD EPYC).", "r²SCAN+rVV10 relaxation in VASP, 7 runs (10 to 20 atoms): 144 to 995 s each on 16 vCPUs (AMD EPYC, Intel Xeon).", "PBEsol permittivity and Born charges by perturbation theory in VASP, 4 runs (20 atoms): 719 to 805 s each on 16 vCPUs (AMD EPYC).", "r²SCAN+rVV10 forces on displaced atoms in VASP, 8 runs (20 atoms): 528 to 934 s each on 16 vCPUs (AMD EPYC, Intel Xeon).", "LDA relaxation in VASP, 6 runs (10 to 20 atoms): 50 to 226 s each on 16 vCPUs (AMD EPYC, Intel Xeon).", "LDA forces on displaced atoms in VASP, 2 runs (20 atoms): 458 to 525 s each on 16 vCPUs (AMD EPYC, Intel Xeon).", "r²SCAN+rVV10 relaxation under constant forces in VASP, 6 runs (20 atoms): 598 to 1,374 s each on 16 vCPUs (AMD EPYC, Intel Xeon).", "PBEsol relaxation under constant forces in VASP, 2 runs (20 atoms): 131 to 170 s each on 16 vCPUs (AMD EPYC, Intel Xeon).", "LDA permittivity and Born charges by perturbation theory in VASP (20 atoms): 437 s on 16 vCPUs (Intel Xeon).", "LDA relaxation under constant forces in VASP, 4 runs (20 atoms): 141 to 286 s each on 16 vCPUs (AMD EPYC).", "r²SCAN+rVV10 levels on a fine mesh in VASP (20 atoms): 257 s on 16 vCPUs (Intel Xeon).", "PBEsol levels on a fine mesh in VASP, 6 runs (10 to 20 atoms): 112 to 405 s each on 16 vCPUs (AMD EPYC).", "LDA levels on a fine mesh in VASP (20 atoms): 213 s on 16 vCPUs (AMD EPYC).", "HSE06 single point in VASP, 5 runs (10 to 20 atoms): 319 to 723 s each on 32 vCPUs (AMD EPYC, Intel Xeon).", "dielectric-dependent hybrid single point in VASP (20 atoms): 395 s on 32 vCPUs (AMD EPYC).", "a relaxation with the learned potential PET-MAD (20 atoms): 39 s on 8 vCPUs (AMD EPYC)."]}